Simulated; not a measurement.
{"formula": "NiGaS2", "space_group": "I2_12_12_1", "property": "relaxed structure and formation energy", "method": {"name": "r²SCAN", "program": "dft", "known_error": "On magnetic metals in our tests, it missed measured formation enthalpies by 0.08 eV per atom and volumes by 2% on average. Its competing phases and elements may have used any of our builds. Put on one zero, their energies agreed within 0.13 meV per atom in nine of ten, but about one magnetic run in fifty ended in another state."}, "notes": ["A learned potential took the relaxation's first steps, and DFT finished it. No distortion of lower symmetry was looked for, except any that an order of spins or orbitals brings, so the crystal may be unstable against one.", "The hull is built from a list of measured and predicted phases of these elements, in the same method. Most of those were relaxed by a learned potential and then loosely by DFT, which in a few left the potential's cell as it was.", "In our tests the cohesive energies of 22 transition metals missed by 0.4 eV per atom on average, and a compound carries its elements' errors in proportion.", "The states at the Fermi level are averaged over about 0.1 eV.", "A label such as S1 counts that element's sites, in the structure's order.", "Our list of phases has no other structure of this formula, so none was compared.", "Without a U, r²SCAN can turn an insulating sulfide or selenide with moments into a metal, as r²SCAN did GaV₄S₈ in our tests, though most such metals had no gap in HSE06 either.", "r²SCAN can give a metal moments that are too large, or that the real one lacks, and can choose the wrong order."], "values": {"formation_energy_eV_per_atom": -0.619, "energy_above_hull_meV_per_atom": 48, "cohesive_energy_eV_per_atom": 3.97, "band_gap_eV": 0.0, "states_at_fermi_level_per_eV_per_atom": 0.06, "unenhanced_sommerfeld_coefficient_mJ_per_K2_per_mol_of_atoms": 0.15, "density_g_per_cm3": 4.45, "volume_Å3_per_atom": 17.96, "magnetic_order": "ferromagnetic", "kind_of_order_is_decided_in_this_method": true, "net_moment_μB_per_formula_unit": 1.0, "dimensions_of_bonding": 3, "is_polar": false, "nearest_neighbours_Å": {"Ni–S": 2.21, "Ga–S": 2.29}, "neighbours": {"Ni": "4 S (2 at 2.21 and 2 at 2.28 Å) [NiS₄ tetrahedron, angles 104 to 115°]", "Ga": "4 S (2 at 2.29 and 2 at 2.31 Å) [GaS₄ tetrahedron, angles 108 to 114°]", "S1": "2 Ni at 2.28 Å and 2 Ga at 2.31 Å", "S2": "2 Ni at 2.21 Å and 2 Ga at 2.29 Å"}, "shortest_distances_of_other_pairs_Å": {"Ni–Ni": 3.49, "Ga–Ga": 3.69, "Ni–Ga": 3.69}, "lowest_mixture_of_other_formulas": [{"formula": "NiGa2S4", "space_group": "P-3m1", "share_of_atoms": 0.77, "formation_energy_eV_per_atom": -0.744, "structure_is_from": "the Materials Project"}, {"formula": "Ni3S2", "space_group": "R32", "share_of_atoms": 0.15, "formation_energy_eV_per_atom": -0.432, "structure_is_from": "the Materials Project"}, {"formula": "Ni5Ga3", "space_group": "Cmmm", "share_of_atoms": 0.08, "formation_energy_eV_per_atom": -0.359, "structure_is_from": "the Materials Project"}], "energy_above_that_mixture_meV_per_atom": 48}, "structure": {"cell": {"a": 5.136, "b": 5.424, "c": 10.315}, "sites": [["Ni", "4c", 0, 0.25, 0.1147], ["Ga", "4c", 0, 0.25, 0.6283], ["S", "4a", 0.7688, 0, 0.25], ["S", "4b", 0.25, 0.9999, 0]], "relaxed_in": "r²SCAN", "before_relaxation": {"source": "a calculated one from the Alexandria database", "space_group": "I-42d", "cell": {"a": 5.287, "c": 10.497}, "sites": [["Ni", "4a", 0, 0, 0], ["Ga", "4b", 0, 0, 0.5], ["S", "8d", 0.2333, 0.25, 0.125]]}}, "notes_on_the_results": {"notes": ["The crystal's relaxation began in space group I-42d with 8 atoms in the primitive cell, and didn't keep that symmetry.", "Through its 4 S, Ni shares corners with 4 Ni (Ni–S–Ni 104 to 117°) and 8 Ga. Through its 4 S, Ga shares corners with 8 Ni and 4 Ga (Ga–S–Ga 106 to 107°).", "The formation energy is relative to ferromagnetic fcc Ni, α-Ga and orthorhombic S₈.", "It has no gap, as the valence and conduction bands overlap, by at least 0.24 eV."]}, "run_times": {"relaxation_and_ground_state": ["The learned potential PET-OMat, first guess at the structure, which DFT may not use (8 atoms): 7 s on 4 vCPUs (AMD EPYC).", "r²SCAN single point, 6 runs (8 atoms): from 6 s (245 k-points, light settings) to 53 s (600 k-points, spin-polarised) on 4 vCPUs, summing to 2.1 min.", "r²SCAN single point, 11 runs (spin-polarised): from 8 s (16 atoms, 128 k-points, light settings) to 33 s (16 atoms, 375 k-points) on 16 vCPUs (AMD EPYC), summing to 3.8 min.", "r²SCAN relaxation, 5 runs (spin-polarised): from 11 s (8 atoms, 245 k-points, 5 steps) to 2.8 min (16 atoms, 375 k-points, 6 steps) on 16 vCPUs (AMD EPYC), summing to 4.5 min.", "r²SCAN single point with band energies, 2 runs (8 atoms, 600 k-points, spin-polarised): 13 s (bands at 18 k-points) and 38 s (bands at 468 k-points) on 16 vCPUs (AMD EPYC).", "Together these used 2.6 vCPU-hours."]}}